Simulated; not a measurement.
{"material": "amorphous SiO₂/largely crystalline HfO₂ with an oxide layer of 50% Ca and 50% Ce, at 10.9×10¹⁴ cations/cm²", "family": "thinner and thicker dipole layers between amorphous silica and largely crystalline hafnia", "design": {"dopant": "Ca", "codopant": "Ce", "share": 50, "cations": 12}, "added_cations_1e14_per_cm2": {"Ca": 5.44, "Ce": 5.44}, "method": "Learned potentials made this structure. NEP89 quenched the two films, and PET-MAD relaxed them, and then, with every mass set to 25 u, melted the middle of the stack at 5000 K, held it at 3200 K for 4.5 ps, cooled it to 1400 K in 9 ps and then to 100 K, and relaxed it. r²SCAN at 500 eV (PAW, Γ point, dipole correction) then relaxed it for up to 12 steps, towards 0.12 eV/Å. Atoms tagged 0 stayed where the potentials put them, and those tagged 2 moved as one body. The undoped stacks' and crystalline oxides' values were calculated beforehand in the DFT code, with the same PAW files. A threshold shift is the vacuum step of a blank, which is the same stack with a layer of HfO₂, less this stack's. The blank's layer has as many cations as this one. What HSE06 adds to the blank is taken from a blank with eight. No cell was tested for whether bonds still join the silica to the hafnia.", "check_against_measurements": "At this dose the method failed its check. With La, Al and Y, mean shifts from the blank were 0.37 V off, where predicting no shift gives 0.29, though the three came out in the measured order. From the stack with no layer, which wasn't the check's zero, they were 0.20 V off. The measured values were interpolated or scaled from other doses, and the other elements and quantities are unchecked at this one. No measured shift was compared for Ca. No measured shift was compared for Ce.", "limits": "There is no silicon channel, gate metal or fixed charge, and the layer was put at the interface by hand. The potentials have no explicit long-range electrostatics. PET-MAD's energies favour large dipoles more than r²SCAN's do, so it probably exaggerates differences between layers. The slab's free faces can set its gap. The melt's height is fixed by an assumed volume for each oxide, which the added thickness mostly repeats.", "note": "This is one small glass. Its step scatters from glass to glass by 0.6 to 1.2 V, depending on the layer, so only the mean of many is a prediction. A state's shares are as the DFT code divides it among the atoms, and another division would give other shares.", "zero_of_the_shifts": "The blank only adds HfO₂ to HfO₂, which should shift nothing, yet its vacuum step lies 0.41 ± 0.05 V from that of the stack with no layer, for an unknown cause. So the zero of these shifts is unsure by about that much, and those from the blank were mostly more negative than the measured ones.", "threshold_shift_of_all_cells_V": {"mean": -0.842, "standard_error": 0.06, "cells": 122, "mean_from_the_stack_with_no_layer": -0.416}, "r2SCAN": {"vacuum_step_hafnia_less_silica_eV": -1.269, "slab_gap_eV": 1.542, "highest_filled_state_shares": {"Si": 0.01, "O": 0.8, "Hf": 0.0, "Ca": 0.01, "Ce": 0.17}, "lowest_empty_state_shares": {"Si": 0.0, "O": 0.03, "Hf": 0.0, "Ca": 0.0, "Ce": 0.96}, "threshold_shift_V": -0.702, "largest_force_left_eV_per_angstrom": 0.092, "dopants": {"Ca": {"effective_coordination_number": 5.32, "oxygen_bond_angstrom": 2.378, "share_of_its_oxygens_on_Si": 0.38, "share_of_its_oxygens_on_Hf": 0.46}, "Ce": {"effective_coordination_number": 5.27, "oxygen_bond_angstrom": 2.237, "share_of_its_oxygens_on_Si": 0.41, "share_of_its_oxygens_on_Hf": 0.37}}, "Si_O_Si_bridges": 42, "oxygens_on_one_Si": 12, "O_O_bonds": 0}, "structure_from_the_learned_potentials": {"cell_angstrom": [10.5, 10.5, 30.0], "elements": "Si O Si O O Si Si O Si O O O O Si O Si O O O O Si O Si O O Si Si Si O O O O Si O O Si O O O Si O O O Si O Si O O O O O O O Si Si O O O O O O O Si Si Si O Si O O Si O O O Hf O O O Hf Hf O Hf O O O O O O O O O O Hf O O O Hf O O O Hf O O O O O Hf O O O Hf O Hf O Hf Hf O Hf O O O O O Hf Hf O Hf Hf O O O Hf O Hf Hf O O Hf O O O Hf O Hf Hf Ca O O O Ca O O O Ce O O Ca O Ce O O Ce O O Ce Ca O O Ca O Ca O O Ce Ce", "tags": "000011000110111111111010000111101010110101001101010011001110000000001100122111212212122122211111112122112221221221221211122211112212211221222111111111111111111111111111111111", "positions_angstrom": [[4.75, 7.036, 8.534], [2.42, 5.132, 5.788], [0.911, 1.338, 6.053], [9.968, 1.146, 5.284], [3.579, 10.118, 11.127], [7.377, 5.683, 9.3], [4.015, 5.354, 6.166], [6.361, 6.863, 8.744], [9.177, 10.267, 5.717], [10.115, 7.812, 9.561], [5.842, 9.13, 10.555], [8.077, 5.046, 7.887], [4.984, 2.979, 15.348], [3.528, 1.06, 10.353], [6.728, 4.602, 10.37], [2.5, 6.988, 15.599], [3.238, 4.444, 10.068], [9.638, 7.885, 12.287], [4.38, 0.918, 9.023], [1.62, 9.213, 9.35], [1.834, 4.74, 9.3], [4.184, 5.686, 7.775], [4.384, 8.652, 11.019], [8.884, 2.545, 7.999], [4.571, 6.675, 5.378], [6.017, 2.934, 6.141], [1.333, 4.062, 6.382], [7.014, 10.19, 10.837], [2.79, 8.444, 14.873], [6.982, 5.938, 12.867], [3.643, 5.929, 15.149], [9.097, 10.41, 7.357], [0.678, 3.86, 11.967], [2.568, 8.235, 5.397], [1.961, 1.25, 10.084], [8.727, 3.839, 7.026], [0.757, 10.07, 11.751], [6.915, 0.914, 9.74], [7.56, 3.459, 5.936], [9.089, 7.812, 10.788], [10.188, 4.301, 6.389], [10.447, 2.465, 12.388], [1.618, 2.688, 5.547], [0.97, 7.788, 8.75], [1.665, 6.336, 8.944], [0.943, 10.469, 10.195], [4.386, 8.223, 7.474], [2.281, 3.807, 12.427], [6.209, 0.022, 7.393], [10.002, 0.601, 9.717], [0.701, 8.116, 7.215], [10.209, 9.089, 5.197], [0.682, 4.264, 10.361], [3.624, 3.808, 11.513], [6.171, 10.5, 5.763], [0.667, 1.459, 7.653], [8.286, 6.49, 10.356], [4.099, 2.238, 11.315], [4.03, 7.493, 9.924], [5.818, 1.536, 5.302], [7.659, 10.104, 5.187], [1.819, 3.884, 7.903], [4.148, 8.184, 5.851], [5.887, 1.155, 8.503], [1.2, 8.951, 5.911], [4.926, 4.071, 5.749], [9.696, 1.158, 8.243], [5.078, 9.391, 5.262], [10.383, 4.918, 12.903], [6.525, 4.632, 12.063], [1.77, 10.483, 5.923], [5.759, 2.565, 7.712], [4.146, 0.67, 20.836], [4.283, 2.463, 24.388], [0.282, 9.467, 22.8], [6.674, 4.234, 21.171], [8.997, 4.789, 15.502], [5.372, 9.494, 20.607], [6.949, 7.713, 23.286], [3.905, 2.474, 19.092], [4.285, 5.962, 24.387], [3.14, 0.714, 24.81], [1.279, 9.62, 19.071], [5.582, 7.712, 24.758], [1.286, 5.811, 19.104], [0.285, 5.965, 22.8], [5.533, 9.466, 22.802], [3.008, 7.475, 17.119], [0.33, 4.213, 24.755], [8.059, 2.463, 22.997], [8.061, 5.963, 22.995], [2.708, 4.146, 19.412], [6.705, 7.629, 21.094], [9.454, 7.864, 20.44], [2.631, 4.205, 17.322], [5.269, 5.951, 20.704], [7.082, 3.3, 12.847], [1.415, 0.738, 21.132], [8.389, 4.213, 24.808], [0.023, 5.915, 20.656], [5.53, 2.464, 22.801], [3.141, 7.714, 24.809], [9.135, 5.719, 19.064], [1.372, 7.688, 21.142], [0.28, 2.462, 22.797], [9.534, 2.462, 24.385], [3.138, 4.214, 24.813], [5.826, 7.93, 16.121], [5.58, 4.212, 24.757], [9.537, 9.462, 24.388], [6.682, 0.729, 21.081], [9.534, 5.962, 24.385], [0.333, 0.714, 24.757], [7.935, 4.155, 19.604], [1.698, 4.213, 23.284], [2.811, 9.464, 22.998], [2.711, 0.783, 19.251], [5.533, 5.963, 22.8], [6.574, 5.828, 19.055], [9.379, 4.175, 21.042], [1.4, 4.206, 21.115], [8.391, 0.715, 24.812], [4.285, 9.464, 24.387], [6.948, 0.713, 23.287], [9.401, 0.534, 20.474], [0.178, 9.484, 20.731], [7.874, 7.483, 19.24], [6.856, 9.432, 19.144], [2.808, 2.464, 22.999], [2.812, 5.962, 22.998], [5.239, 2.417, 20.678], [5.581, 0.715, 24.759], [1.697, 0.713, 23.283], [7.427, 9.189, 16.292], [0.487, 10.304, 14.449], [8.06, 9.464, 23.004], [1.7, 7.713, 23.284], [8.399, 7.874, 17.43], [8.391, 7.71, 24.812], [0.332, 7.715, 24.756], [6.947, 4.213, 23.284], [6.623, 2.521, 19.141], [7.866, 0.859, 19.173], [0.031, 2.434, 20.654], [5.26, 6.935, 13.908], [0.97, 6.528, 15.556], [4.156, 4.186, 20.948], [8.404, 1.324, 14.472], [0.145, 0.742, 16.591], [3.949, 5.844, 19.103], [4.097, 8.18, 12.503], [8.494, 0.229, 17.396], [2.394, 9.902, 13.373], [8.43, 8.83, 14.642], [3.568, 0.855, 14.255], [9.508, 6.681, 14.175], [2.554, 0.882, 17.155], [6.016, 1.573, 14.146], [6.033, 0.156, 15.691], [4.024, 9.592, 18.894], [9.283, 10.184, 13.159], [4.844, 4.593, 12.204], [4.218, 7.761, 20.815], [2.879, 2.745, 15.83], [0.265, 4.961, 17.012], [0.661, 2.822, 15.68], [7.028, 0.23, 12.355], [4.927, 5.949, 17.045], [1.349, 2.463, 19.173], [4.111, 9.62, 16.486], [8.34, 9.28, 10.681], [9.146, 2.601, 19.048], [2.678, 7.723, 19.223], [9.282, 3.318, 14.162]]}, "structure_after_r2SCAN": {"cell_angstrom": [10.5, 10.5, 30.0], "elements": "Si O Si O O Si Si O Si O O O O Si O Si O O O O Si O Si O O Si Si Si O O O O Si O O Si O O O Si O O O Si O Si O O O O O O O Si Si O O O O O O O Si Si Si O Si O O Si O O O Hf O O O Hf Hf O Hf O O O O O O O O O O Hf O O O Hf O O O Hf O O O O O Hf O O O Hf O Hf O Hf Hf O Hf O O O O O Hf Hf O Hf Hf O O O Hf O Hf Hf O O Hf O O O Hf O Hf Hf Ca O O O Ca O O O Ce O O Ca O Ce O O Ce O O Ce Ca O O Ca O Ca O O Ce Ce", "tags": "000011000110111111111010000111101010110101001101010011001110000000001100122111212212122122211111112122112221221221221211122211112212211221222111111111111111111111111111111111", "positions_angstrom": [[4.75, 7.036, 8.534], [2.42, 5.132, 5.788], [0.911, 1.338, 6.053], [9.968, 1.146, 5.284], [3.559, 10.062, 11.094], [7.348, 5.638, 9.274], [4.015, 5.354, 6.166], [6.361, 6.863, 8.744], [9.177, 10.267, 5.717], [10.085, 7.76, 9.505], [5.812, 9.126, 10.363], [8.077, 5.046, 7.887], [4.885, 2.679, 15.295], [3.511, 1.021, 10.346], [6.716, 4.511, 10.304], [2.291, 6.526, 15.268], [3.259, 4.429, 10.039], [9.652, 7.738, 12.229], [4.38, 0.906, 9.024], [1.597, 9.21, 9.333], [1.855, 4.75, 9.279], [4.184, 5.686, 7.775], [4.41, 8.634, 10.961], [8.884, 2.545, 7.999], [4.571, 6.675, 5.378], [6.017, 2.934, 6.141], [1.333, 4.062, 6.382], [6.999, 10.132, 10.751], [2.568, 8.014, 14.595], [7.065, 5.687, 12.841], [3.408, 5.497, 14.722], [9.097, 10.41, 7.357], [0.67, 3.772, 11.866], [2.568, 8.235, 5.397], [1.943, 1.216, 10.099], [8.727, 3.839, 7.026], [0.682, 9.95, 11.688], [6.949, 0.905, 9.715], [7.56, 3.459, 5.936], [9.081, 7.722, 10.736], [10.188, 4.301, 6.389], [10.522, 2.323, 12.208], [1.618, 2.688, 5.547], [0.97, 7.788, 8.75], [1.687, 6.348, 8.948], [0.905, 10.454, 10.177], [4.386, 8.223, 7.474], [2.261, 3.776, 12.36], [6.209, 0.022, 7.393], [9.97, 0.582, 9.713], [0.701, 8.116, 7.215], [10.209, 9.089, 5.197], [0.683, 4.254, 10.293], [3.615, 3.766, 11.475], [6.171, 10.5, 5.763], [0.667, 1.459, 7.653], [8.259, 6.414, 10.346], [4.087, 2.196, 11.3], [4.004, 7.452, 9.918], [5.818, 1.536, 5.302], [7.659, 10.104, 5.187], [1.819, 3.884, 7.903], [4.148, 8.184, 5.851], [5.887, 1.155, 8.503], [1.2, 8.951, 5.911], [4.926, 4.071, 5.749], [9.696, 1.158, 8.243], [5.078, 9.391, 5.262], [10.275, 4.747, 12.784], [6.547, 4.433, 11.988], [1.77, 10.483, 5.923], [5.759, 2.565, 7.712], [3.983, 0.044, 20.494], [4.101, 1.811, 24.005], [0.1, 8.815, 22.417], [6.507, 3.587, 20.78], [8.818, 4.37, 15.313], [5.203, 8.851, 20.225], [6.767, 7.061, 22.902], [3.718, 1.851, 18.742], [4.103, 5.31, 24.004], [2.958, 0.062, 24.427], [1.114, 8.99, 18.718], [5.4, 7.06, 24.375], [1.126, 5.195, 18.777], [0.103, 5.313, 22.416], [5.351, 8.814, 22.418], [2.866, 6.899, 16.787], [0.148, 3.561, 24.372], [7.877, 1.811, 22.613], [7.879, 5.311, 22.612], [2.549, 3.533, 19.087], [6.547, 6.985, 20.692], [9.279, 7.234, 20.028], [2.554, 3.736, 17.005], [5.121, 5.321, 20.322], [7.024, 3.044, 12.702], [1.249, 0.108, 20.751], [8.207, 3.561, 24.424], [-0.166, 5.292, 20.289], [5.348, 1.812, 22.418], [2.959, 7.062, 24.426], [8.977, 5.084, 18.685], [1.182, 7.052, 20.775], [0.098, 1.81, 22.414], [9.352, 1.81, 24.001], [2.956, 3.562, 24.429], [5.631, 7.398, 15.851], [5.398, 3.56, 24.374], [9.355, 8.81, 24.005], [6.512, 0.068, 20.702], [9.352, 5.31, 24.002], [0.151, 0.062, 24.374], [7.764, 3.513, 19.205], [1.516, 3.561, 22.901], [2.629, 8.812, 22.614], [2.537, 0.149, 18.942], [5.351, 5.311, 22.417], [6.41, 5.172, 18.655], [9.196, 3.533, 20.65], [1.217, 3.554, 20.743], [8.209, 0.063, 24.429], [4.103, 8.812, 24.003], [6.766, 0.061, 22.903], [9.233, -0.093, 20.139], [-0.01, 8.84, 20.356], [7.709, 6.819, 18.819], [6.672, 8.782, 18.714], [2.626, 1.812, 22.616], [2.63, 5.31, 22.615], [5.068, 1.792, 20.305], [5.399, 0.063, 24.376], [1.515, 0.061, 22.9], [7.21, 8.657, 16.099], [0.411, 10.016, 14.345], [7.878, 8.812, 22.621], [1.518, 7.061, 22.9], [8.265, 7.23, 17.025], [8.209, 7.058, 24.428], [0.15, 7.063, 24.373], [6.765, 3.561, 22.9], [6.448, 1.877, 18.77], [7.692, 0.23, 18.862], [-0.14, 1.807, 20.271], [5.143, 6.565, 13.696], [0.752, 6.127, 15.301], [3.986, 3.554, 20.599], [8.293, 1.006, 14.407], [-0.072, 0.405, 16.465], [3.783, 5.226, 18.774], [4.212, 8.15, 12.455], [8.385, -0.398, 17.13], [2.271, 9.604, 13.244], [8.178, 8.481, 14.402], [3.53, 0.569, 14.074], [9.181, 6.346, 14.023], [2.384, 0.293, 16.841], [5.963, 1.269, 14.142], [5.872, -0.284, 15.588], [3.848, 8.98, 18.569], [9.152, 9.883, 13.106], [4.86, 4.532, 12.159], [4.057, 7.133, 20.464], [2.716, 2.183, 15.614], [0.121, 4.507, 16.72], [0.519, 2.433, 15.48], [6.93, 0.085, 12.286], [4.631, 5.173, 16.637], [1.161, 1.84, 18.769], [3.958, 9.052, 16.241], [8.318, 9.191, 10.676], [8.979, 1.945, 18.663], [2.508, 7.099, 18.885], [9.229, 3.009, 13.919]]}, "run_times": ["melt and quench of 2 cells with the learned potential PET-MAD, 64 runs (174 atoms): 2,897 to 6,172 s each on 4 vCPUs (AMD EPYC, Intel Xeon).", "r²SCAN relaxation, 128 runs (174 atoms): 492 to 6,508 s each on 16 vCPUs (AMD EPYC, Intel Xeon).", "HSE06 single point, 3 runs (174 atoms): 1,021 to 1,399 s each on 16 vCPUs (Intel Xeon)."]}